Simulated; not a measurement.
{"formula": "MnFe2InC", "space_group": "C2/m", "property": "magnetic moments under pressure", "method": {"name": "r²SCAN, from cells of slightly less and more volume with the shape and atoms relaxed, at 0 K", "program": "dft", "known_error": "In our tests of r²SCAN on three strongly magnetic metals, the net moment's fall with pressure was within 12% of the measured one in two of them, but three times too small in YFe₂, and in 29 crystals whose d ln m/d ln V was 1 or more, another meta-GGA found no magnetic order in half, and typically differed by a factor of two in the rest."}, "notes": ["The remaining notes are on the crystal's structure and ground state.", "r²SCAN puts the magnetic metals Cr, Fe and Co too low in energy beside many of their compounds, so one that has been made can seem unstable, most of all where that element is among its competing phases.", "r²SCAN can give a metal moments that are too large, or that the real one lacks, and can choose the wrong order."], "values": {"log_moment_slope_with_log_volume": 0.88, "hydrostatic_bulk_modulus_GPa": 136}, "structure": {"cell": {"a": 5.741, "b": 5.453, "c": 4.045, "beta": 92.51}, "sites": [["Mn", "2a", 0, 0, 0], ["Fe", "4f", 0.25, 0.25, 0.5], ["In", "2b", 0, 0.5, 0], ["C", "2c", 0, 0, 0.5]], "relaxed_in": "r²SCAN", "starting_structure": "a calculated one from the Alexandria database"}, "ground_state": {"method": "r²SCAN", "program": "dft", "energy_above_hull_meV_per_atom": 68, "magnetic_order": "antiferromagnetic"}, "notes_on_the_results": {"notes": ["With 2% less and more volume (steps of 0.02 in ln V), and the shape and atoms relaxed, in the same magnetic order, the pressure changes by +2.85 and −2.61 GPa, which is a bulk modulus of 136 GPa. Each 1% of volume changes a by 0.36%, b by 0.27% and c by 0.38%, and the angles too.", "The integral of the spin density's size, which is 1.83 μB per atom, changes by −1.78% when squeezed and by +1.72% when stretched, so d ln m/d ln V is 0.88.", "The remaining notes are on the crystal's structure and ground state.", "The crystal's relaxation began in space group P4/mmm with 5 atoms in the primitive cell, and didn't keep that symmetry."]}, "run_times": {"this_property": ["r²SCAN relaxation in a fixed cell, 7 runs (10 atoms, 700 k-points, spin-polarised, 1 step): 16 to 33 s each on 16 vCPUs (Intel Xeon), summing to 2.9 min."]}}